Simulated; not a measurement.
{"formula": "C13H13AgN4O3S", "space_group": "P-1", "property": "refractive index and optical absorption", "method": {"name": "r²SCAN+rVV10 by independent particles, moved to HSE06's gap, without excitons, local fields, phonons or spin–orbit coupling", "program": "dft", "known_error": "In our tests on 54 crystals with direct gaps over 1.2 eV, it missed the refractive index measured below the gap by 3% on average, while Abbe numbers were about a quarter too high, and absorption near the edge was often only half the measured."}, "notes": ["Local fields would lower the index and the absorption most for light polarised perpendicular to its chains.", "The onsets share the error of HSE06's gap. In our tests on 80 compounds of Cu or Ag, HSE06 missed the measured gap by 0.35 eV on average, and was usually too narrow.", "Coordinates of k are in the reciprocal axes of the conventional cell.", "The remaining notes are on the crystal's structure and ground state.", "r²SCAN+rVV10 puts Cu's and Ag's filled d levels too high, so such a compound's gap is typically 0.6 to 1.1 eV too narrow, and can close."], "caution": "Some of these results are doubtful; see the notes after them.", "structure": {"cell": {"a": 7.561, "b": 9.616, "c": 9.992, "alpha": 100.94, "beta": 90.21, "gamma": 104.96}, "sites": [["Ag", "2i", 0.1649, 0.0363, 0.4192], ["C", "2i", 0.0067, 0.2512, 0.1043], ["C", "2i", 0.0199, 0.1562, 0.192], ["C", "2i", 0.1183, 0.3948, 0.135], ["C", "2i", 0.1194, 0.7985, 0.0155], ["C", "2i", 0.1769, 0.7397, 0.4898], ["C", "2i", 0.2098, 0.6461, 0.5709], ["C", "2i", 0.2351, 0.4384, 0.2514], ["C", "2i", 0.2385, 0.3379, 0.3333], ["C", "2i", 0.3276, 0.7034, 0.6858], ["C", "2i", 0.3748, 0.9403, 0.6274], ["C", "2i", 0.4046, 0.2988, 0.881], ["C", "2i", 0.4155, 0.8533, 0.7142], ["C", "2i", 0.4567, 0.0862, 0.1683], ["O", "2i", 0.1235, 0.1453, 0.7207], ["O", "2i", 0.1618, 0.4094, 0.787], ["O", "2i", 0.3674, 0.3139, 0.6267], ["N", "2i", 0.1329, 0.1985, 0.3034], ["N", "2i", 0.2369, 0.9247, 0.0328], ["N", "2i", 0.2561, 0.8852, 0.5195], ["N", "2i", 0.3478, 0.9561, 0.1507], ["H", "2i", 0.0623, 0.9567, 0.8285], ["H", "2i", 0.0835, 0.7002, 0.3997], ["H", "2i", 0.1132, 0.4695, 0.0673], ["H", "2i", 0.1105, 0.7274, 0.0899], ["H", "2i", 0.1433, 0.5298, 0.5464], ["H", "2i", 0.323, 0.2724, 0.9667], ["H", "2i", 0.3248, 0.5484, 0.2804], ["H", "2i", 0.3261, 0.3665, 0.4259], ["H", "2i", 0.3495, 0.6314, 0.752], ["H", "2i", 0.437, 0.0575, 0.6465], ["H", "2i", 0.4508, 0.1567, 0.0957], ["H", "2i", 0.484, 0.2192, 0.8505], ["H", "2i", 0.4953, 0.4094, 0.9079], ["S", "2i", 0.2522, 0.2923, 0.7426]], "relaxed_in": "r²SCAN+rVV10", "starting_structure": "a measured one from the Crystallography Open Database"}, "values": {"refractive_index_at_long_wavelengths": 1.87, "electronic_permittivity": 3.49, "refractive_index_at_589_nm": 1.96, "refractive_index_at_589_nm_by_polarisation": {"at 38° from a": 1.61, "at 31° from b": 1.88, "at 54° from a": 2.32}, "birefringence_at_long_wavelengths": 0.566, "birefringence_at_589_nm": 0.708, "abbe_number": 12, "onset_of_direct_absorption_at_1_per_μm_eV": 3.0, "onset_above_band_gap_eV": 0.05, "onset_of_direct_absorption_at_10_per_μm_eV": 3.7, "direct_absorption_at_589_nm_per_μm": 0, "efficiency_of_an_ideal_solar_cell_0.5_μm_thick_by_direct_absorption_percent": 2.5}, "ground_state": {"method": "r²SCAN+rVV10", "program": "dft", "energy_above_hull_meV_per_atom": 281, "magnetic_order": "none"}, "notes_on_the_results": {"notes": ["Every transition is moved up by 1.12 eV, which makes the least direct gap 3.00 eV, as in HSE06. The band gap in HSE06 is 2.95 eV, and without phonons nothing is absorbed between the two.", "The transition across r²SCAN+rVV10's least direct gap, at a point near k = (−0.33, 0.08, 0.22), is weak: its Kane energy 2|p|²/m is 0.02 eV, as a mean over polarisations. The first transition at that point whose mean Kane energy is 1 eV or more lies 0.92 eV higher.", "Some polarisation reaches 1 per μm at 3.00 eV, but from 3.30 to 3.65 eV none does, and only at 3.78 eV do they all. The first polarisation lies at 34° from a and the last at 44° from a, 75° apart. In between, the strongest absorption falls back to 0.00 per μm, at 3.56 eV.", "Up to 10 eV, the mean ε₂, smoothed by 0.1 eV, has peaks of 5.5 at 3.9 eV, 5.0 at 4.2 eV, 2.0 at 5.7 eV and 1.9 at 8.4 eV.", "Sunlight (AM1.5G) offers 2.2 mA/cm² above the band gap of 2.95 eV, of which a film 500 nm thick on a mirror, with no reflection at its front, absorbs 1.0. With only the radiative loss of a perfect absorber with that gap, a film's efficiency would be 2.5%.", "A weaker band lies below the main absorption, and the onset at 1 per μm may be either's."]}, "run_times": {"this_property": ["HSE06 single point with band energies (70 atoms, 18 k-points, bands at 8 k-points): 52 s on 32 vCPUs (AMD EPYC).", "r²SCAN+rVV10 single point with independent-particle optics (70 atoms, 36 k-points, 296 bands, k·p interpolation between the k-points): 80 s on 16 vCPUs (AMD EPYC).", "r²SCAN+rVV10 single point with independent-particle optics (70 atoms, 36 k-points, 1 k-point for the optics, 90 empty bands): 46 s on 16 vCPUs (AMD EPYC).", "Together these used 61 vCPU-minutes."]}}